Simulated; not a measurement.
{"formula": "Tl3InU2Se6", "space_group": "C2/m", "property": "electric field gradients and quadrupole couplings", "method": {"name": "r²SCAN+rVV10", "program": "dft", "known_error": "In our tests on 74 crystals, none a known magnet or with a U, 83 quadrupole couplings lay typically 10% from the measured ones, but small ones can be far off, and in four salts with nearly degenerate d orbitals Fe's Mössbauer splittings were mostly 1.6 to 3 times too large."}, "notes": ["The gradients are for atoms at rest. Vzz is the tensor's principal value of largest size. A coupling is the size of eQVzz/h, for the isotope's tabulated quadrupole moment Q (Stone, IAEA, INDC(NDS)-0833, 2021). A site's number counts its element's sites in the structure's order.", "Spin–orbit coupling is left out, which can move the gradients at and beside Tl, In and U. In our tests it moved some heavy elements' by next to nothing, and Bi's in Bi₂Se₃ by over half.", "We haven't compared a gradient at Tl1 and Tl2 with measurement, so the known error doesn't cover it.", "The gradients are those of the magnetic state, whose order, uneven filling of the orbitals or slight distortion can give a site a gradient or an asymmetry that the structure's symmetry forbids. Where it makes a site's atoms differ, the largest is given. An NQR line leaves out the hyperfine field of that order, which would split it.", "The remaining notes are on the crystal's structure and ground state.", "A partly filled 5f shell has several states in r²SCAN, and a calculation can end in one that is up to 0.1 eV per atom above the lowest, with another gap and another ranking of the magnetic orders.", "The ground state's moments on uranium are the spins alone, without the orbital moments that spin–orbit coupling brings. The real moments on uranium, and their order, may be quite different, or they may vanish.", "r²SCAN puts the filled 5f levels of uranium too high and the empty ones too low, which can close a gap.", "r²SCAN+rVV10 can give a metal moments that are too large, or that the real one lacks, and can choose the wrong order."], "caution": "The crystal's structure or ground state is in some doubt; see the notes after the results.", "structure": {"cell": {"a": 19.61, "b": 4.112, "c": 9.156, "beta": 109.36}, "sites": [["Tl", "2a", 0, 0, 0], ["Tl", "4i", 0.3356, 0, 0.6618], ["In", "2c", 0, 0, 0.5], ["U", "4i", 0.3337, 0, 0.1652], ["Se", "4i", 0.1577, 0, 0.6077], ["Se", "4i", 0.1748, 0, 0.0641], ["Se", "4i", 0.4908, 0, 0.2786]], "relaxed_in": "r²SCAN+rVV10", "starting_structure": "a calculated one from the Alexandria database"}, "values": {"sites": {"Tl1": {"Vzz_1e21_V_per_m2": -6.9, "asymmetry": 0.07}, "Tl2": {"Vzz_1e21_V_per_m2": -5.31, "asymmetry": 0.09}, "In": {"Vzz_1e21_V_per_m2": 4.04, "asymmetry": 0.34, "Vzz_axis": "towards a neighbouring Se", "isotope": "115In", "quadrupole_coupling_size_MHz": 75.5, "highest_NQR_line_MHz": 12.5}, "U": {"Vzz_1e21_V_per_m2": null}, "Se1": {"Vzz_1e21_V_per_m2": 9.53, "asymmetry": 0.41}, "Se2": {"Vzz_1e21_V_per_m2": 3.06, "asymmetry": 0.16}, "Se3": {"Vzz_1e21_V_per_m2": -13.8, "asymmetry": 0.14}}}, "ground_state": {"method": "r²SCAN+rVV10", "program": "dft", "energy_above_hull_meV_per_atom": 36, "magnetic_order": "antiferromagnetic", "kind_of_order_is_decided_in_this_method": false}, "notes_on_the_results": {"notes": ["In 10²¹ V/m², Vzz comes out as +7.85 (asymmetry 0.20) at U. That isn't given as a value, since the f shell may be partly filled, and this calculation can't be relied on for which of its orbitals are filled.", "By Löwdin's projections, In's p orbital along the axis of Vzz holds 0.48 electrons, and the two across it 0.50 each on average. These counts move charge from anions to cations, so they compare only between sites with like neighbours, and to about 0.03 electron. In our tests an imbalance of under 0.2 electron followed the gradient poorly.", "At Tl1, Tl2, Se1, Se2 and Se3, a coarser mesh of k-points may change the gradient by up to a quarter, or by 0.04 × 10²¹ V/m² where it is small.", "The remaining notes are on the crystal's structure and ground state.", "The crystal's relaxation moved far from the starting structure.", "The magnetic order is undecided, since the lowest states are too close to rank with confidence."]}, "run_times": {"this_property": ["r²SCAN+rVV10 single point with electric field gradients, with its SCF unconverged, 2 runs (24 atoms, spin-polarised): 15 min (140 k-points) and 35 min (288 k-points) on 16 vCPUs (Intel Xeon).", "r²SCAN+rVV10 single point with electric field gradients (24 atoms, 288 k-points, spin-polarised): 32 min on 16 vCPUs (Intel Xeon).", "r²SCAN+rVV10 single point with electric field gradients (24 atoms, 140 k-points, spin-polarised): 6.8 min on 32 vCPUs (Intel Xeon).", "r²SCAN+rVV10 single point (24 atoms, 140 k-points, spin-polarised): 20 min on 32 vCPUs (Intel Xeon).", "Together these used 36 vCPU-hours."]}}